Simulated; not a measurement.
{"formula": "K4SnO4", "space_group": "P-1", "property": "point defect", "of": {"defect": "V on Sn's site"}, "method": {"name": "HSE06 supercell at one k-point, with the atoms held where r²SCAN left them after a search in PBEsol, and corrected for its size", "program": "VASP 6.6.1, with our DFT code for the band gap and the permittivities, and pydefect 0.10.1 for the correction", "known_error": "Twelve levels of V to Ni in five semiconductors, none an oxide or halide, lay 0.2 eV too near the valence band on average and up to 0.75."}, "notes": ["Charges from +1 to −1 were calculated, in a supercell of 54 atoms whose images lie 10.7 Å apart. There, at one mean-value k-point, away from Γ, VASP relaxed 13 defect structures with PBEsol, and then, with r²SCAN, the best at each charge that the defect held. A relaxation stops, often at its first step in the second functional, once it is predicted to gain under 4 meV more in the first or 8 meV in the second, and that gain is counted. One that runs out of steps may have up to 50 meV left. The size correction (after Kumagai and Oba) uses a static permittivity of 6.7 to 8.1 by axis.", "Where V has a partly filled d or f shell, its levels are less sure, since its structures and spins come from semilocal functionals, and a hybrid too can misplace such a shell.", "Only the nearest neighbours are listed, so longer bonds may be left out.", "The remaining notes are on the crystal's structure and ground state.", "The gap in r²SCAN is typically 20 to 30% too narrow, by our tests."], "caution": "Some of these results are doubtful; see the notes after them.", "values": {"host_band_gap_eV": 4.01, "stable_charges": [1, 0], "further_charges_may_be_stable": true, "transition_levels": [{"charges": "+1/0", "above_valence_band_eV": null, "below_conduction_band_eV": null}]}, "structure": {"cell": {"a": 6.502, "b": 6.516, "c": 9.736, "alpha": 71.77, "beta": 79.76, "gamma": 67.15}, "sites": [["K", "2i", 0.2224, 0.4604, 0.1157], ["K", "2i", 0.2417, 0.2622, 0.5258], ["K", "2i", 0.2573, 0.9129, 0.3314], ["K", "2i", 0.2746, 0.0112, 0.9409], ["Sn", "2i", 0.2785, 0.6549, 0.7467], ["O", "2i", 0.0327, 0.7964, 0.8787], ["O", "2i", 0.1324, 0.66, 0.585], ["O", "2i", 0.4641, 0.3419, 0.8544], ["O", "2i", 0.4679, 0.8468, 0.6921]], "relaxed_in": "r²SCAN", "starting_structure": "a measured one from the Crystallography Open Database"}, "ground_state": {"method": "r²SCAN", "program": "our DFT code", "energy_above_hull_meV_per_atom": 0, "magnetic_order": "none"}, "notes_on_the_results": {"notes": ["VASP then ran HSE06 on two of the defect's structures and on the perfect cell, with the atoms held. Those are the states that were stable in r²SCAN or might become so, with any other spin that lay lowest in PBEsol but that neither of the two could hold, and the hybrid hasn't tested any other charge. The valence-band top is the perfect cell's highest level, moved by r²SCAN's step from its k-point to the true top, and the gap of 4.0 eV is HSE06's by our DFT code. These values leave out spin–orbit coupling, which hardly changes the ground state's gap.", "As the Fermi level rises through the gap, the defect's charge goes from +1 to 0. (+1/0) isn't settled: at a charge of 0, the study in r²SCAN, with self-interaction taken out, traps its electron, and the hybrid binds it less than that study does, and by under 0.6 eV if at all, on a structure from that study. It isn't known whether the defect can turn negative.", "Counting from the valence-band top, the study from r²SCAN's energies, in the same gap, has (+1/0) at 3.01 eV. That study's energy at a charge of 0 isn't plain r²SCAN's, whose self-interaction tends to spread a carrier. The trapped electron's energy is taken from its orbital, as calculated in the same structure without that carrier.", "At a charge of +1, it has 4 O at 1.73 Å, where Sn had 4 O at 1.98 Å.", "With self-interaction taken out, the study in r²SCAN traps an electron 0.99 eV from the conduction-band bottom, at a charge of 0. Methods can differ by half an eV or more on such a carrier, even on one structure.", "These further numbers aren't settled. A state at a charge of 0 isn't counted, since a carrier is bound less than in r²SCAN with its self-interaction taken out. If it is counted, then by HSE06's own states, at +1 and 0, (+1/0) lies 0.21 eV below the conduction-band bottom.", "No starting structure put a second electron into the first one's distortion, so a state with two may lie lower than any here, which would deepen its level or add one.", "HSE06 often makes so wide a gap too narrow, by a few tenths of an eV or, in the widest, by over 2 eV, so levels may lie further from one edge or both than is given, and one just inside the true gap may be missed."]}, "run_times": {"this_property": ["Our DFT code, r²SCAN single point (18 atoms, 32 k-points): 11 s on 4 vCPUs (AMD EPYC 9R14).", "Our DFT code, HSE06 single point with band energies (18 atoms, 32 k-points, bands at 1 k-point): 6.8 min on 16 vCPUs (AMD EPYC).", "Our DFT code, r²SCAN single point with band energies (18 atoms, 60 k-points, bands at 4 k-points): 9 s on 16 vCPUs (AMD EPYC).", "Our DFT code, r²SCAN DFPT Γ-point phonons, permittivity and Born charges with their ground state (18 atoms, 32 k-points, further k-points of its own for the field's response): 52 s on 16 vCPUs (AMD EPYC).", "pydefect, finite-size charge corrections, 15 runs: 2 to 3 s each on 4 vCPUs, summing to 34 s.", "Its runs, timed or not, include those on the perfect crystal, and the semilocal search for the defect's structures."]}}